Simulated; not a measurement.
{"formula": "RbB5O6(OH)4·2H2O", "space_group": "Aea2", "property": "spin–orbit splittings at the band edges", "method": {"name": "r²SCAN with spin–orbit coupling", "program": "dft", "known_error": "In our tests on 11 semiconductors with no atom heavier than tellurium, r²SCAN's split-off energies were typically 5% under the measured ones (in Carrier and Wei, arXiv:cond-mat/0403409), while its gaps are usually too narrow, and its spin splittings have had only one test against measurement (Sakano et al., arXiv:1205.3005)."}, "notes": ["The bands, and so the gap, were made self-consistent with spin–orbit coupling, with no atom moved.", "The remaining notes are on the crystal's structure and ground state.", "The gap in r²SCAN+rVV10 is typically 20 to 30% too narrow, by our tests."], "structure": {"cell": {"a": 11.217, "b": 10.896, "c": 9.091}, "sites": [["Rb", "4a", 0, 0, -0.0015], ["H", "8b", -0.0052, 0.2405, 0.2633], ["H", "8b", 0.016, 0.1454, 0.6573], ["H", "8b", 0.1689, 0.3282, 0.2289], ["H", "8b", 0.2566, 0.1843, 0.1458], ["B", "4a", 0, 0, 0.4051], ["B", "8b", 0.1866, 0.4048, 0.8112], ["B", "8b", 0.2014, 0.0543, 0.5013], ["O", "8b", 0.0233, 0.3241, 0.2464], ["O", "8b", 0.0657, 0.4134, 0.8104], ["O", "8b", 0.0813, 0.0707, 0.5002], ["O", "8b", 0.223, 0.1139, 0.0933], ["O", "8b", 0.2425, 0.3262, 0.7174], ["O", "8b", 0.2445, 0.4727, 0.4062]], "relaxed_in": "r²SCAN+rVV10", "starting_structure": "a measured one from the Crystallography Open Database"}, "values": {"r²SCAN_gap_without_the_coupling_eV": 6.33, "r²SCAN_gap_with_the_coupling_eV": 6.33, "valence_top_at": "Γ", "conduction_bottom_at": "Γ", "valence_spin_splitting_meV": 0, "valence_spin_splitting_coefficient_α_eV_Å": "under 0.05", "conduction_spin_splitting_meV": 0, "conduction_spin_splitting_coefficient_α_eV_Å": "under 0.05"}, "ground_state": {"method": "r²SCAN+rVV10", "program": "dft", "energy_above_hull_meV_per_atom": 6, "magnetic_order": "none"}, "notes_on_the_results": {"notes": ["Without the coupling, neither edge is a threefold level that lies clear of the other bands, so no split-off energy is given.", "Spins at the valence edge: the band's two branches lie within 1 meV of each other. Near Γ they have no splitting that is linear in k, or one with a coefficient under 0.05 eV Å.", "Spins at the conduction edge: the band's two branches lie within 1 meV of each other. Near Γ they have no splitting that is linear in k, or one with a coefficient under 0.05 eV Å."]}, "run_times": {"this_property": ["r²SCAN single point (52 atoms, 18 k-points): 27 s on 4 vCPUs (AMD EPYC).", "r²SCAN single point (52 atoms, 72 k-points): 25 s on 16 vCPUs (AMD EPYC).", "r²SCAN single point with band energies, 2 runs (52 atoms, 18 k-points): 12 s (bands at 4 k-points) and 16 s (bands at 40 k-points) on 16 vCPUs (AMD EPYC).", "r²SCAN+SOC single point with band energies (52 atoms, 18 k-points, with a search for the band edges over many further k-points): 2.0 min on 16 vCPUs (AMD EPYC).", "Together these used 48 vCPU-minutes."]}}